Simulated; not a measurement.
{"formula": "Ba4Bi2O", "space_group": "I4/mmm", "property": "lattice thermal conductivity", "of": {"temperature_K": 300}, "method": {"name": "harmonic phonons by finite displacements in r²SCAN+rVV10", "program": "Our DFT code for the forces and phonopy 4.13 for the interpolation, with our own scripts for the force constants and sums", "known_error": "In our tests of r²SCAN, 11 of 136 crystals with a measured structure had an imaginary mode, and in 7 crystals whose lowest mode was at 20i to 73i cm⁻¹, VASP's lay within 9 cm⁻¹ of it."}, "notes": ["The vibrations are calculated without spin–orbit coupling, which can shift them with such heavy atoms.", "The remaining notes are on the crystal's structure and ground state.", "The ground state's two gaps alone don't show whether spin–orbit coupling has inverted the bands.", "Without spin–orbit coupling, the gap in r²SCAN+rVV10 of a compound of Pb, Bi or Po can be far wider than the real one, as it is in PbTe and Bi₂Te₃.", "With spin–orbit coupling a gap in r²SCAN+rVV10 is usually too narrow, unless the bands are inverted, so it needn't be nearer the real one than the gap without."], "caution": "Some of these results are doubtful; see the notes after them.", "structure": {"cell": {"a": 5.285, "c": 18.475}, "sites": [["Ba", "4c", 0, 0.5, 0], ["Ba", "4e", 0, 0, 0.1693], ["Bi", "4e", 0, 0, 0.3615], ["O", "2a", 0, 0, 0]], "relaxed_in": "r²SCAN+rVV10", "starting_structure": "a calculated one from the Open Quantum Materials Database"}, "values": {"conductivity_W_per_m_K": null}, "ground_state": {"method": "r²SCAN+rVV10", "program": "our DFT code", "energy_above_hull_meV_per_atom": 0, "magnetic_order": "none"}, "notes_on_the_results": {"notes": ["No conductivity was calculated, since the Boltzmann equation needs every phonon to be real.", "There are imaginary modes at 4 of the 4 wavevectors that were calculated. The lowest calculated mode is 79i cm⁻¹ at Γ. It has 60% of its kinetic energy on O and 39% on Ba, and moves the atoms mostly along c. O moves furthest. So the crystal would distort at 0 K, unless zero-point motion prevents it. Heat can make such a structure stable, which harmonic phonons can't show."]}, "run_times": {"this_property": ["Our DFT code, r²SCAN+rVV10 single point (7 atoms, 256 k-points): 20 s on 4 vCPUs (AMD EPYC).", "Our DFT code, r²SCAN+rVV10 single point, 24 runs: from 17 s (7 atoms, 256 k-points) to 42 s (14 atoms, 128 k-points) on 16 vCPUs, summing to 12 min.", "Our DFT code, r²SCAN DFPT permittivity and Born charges with their ground state (7 atoms, 100 k-points, 600-point k-mesh for the density and further k-points of its own for the field's response): 50 s on 16 vCPUs (AMD EPYC).", "phonopy, phonon spectrum and thermal properties from given force constants (7 atoms): 2 s on 4 vCPUs (Intel Xeon).", "phonopy, phonon density of states from given force constants (7 atoms): 2 s on 4 vCPUs (Intel Xeon).", "Together these used 3.6 vCPU-hours."]}}